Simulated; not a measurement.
{"series": "insertion in a surface bond, as the crystal changes (reaction: SiH₂(g) + Cl* → SiH₂Cl*; face: (001)-2×1; cover of the other sites: Cl)", "what_changes": "the crystal", "about": "These values are gathered from the members' own records, and the series may have further members that aren't given here. A pair of members is compared in the methods that have both. The methods disagree on it if two put it in opposite orders, each by more than any stated margin, and it's otherwise too close to tell if one is within that margin. Signs are counted likewise. A percentage is null where the mean size is within the margin. Agreement between methods doesn't show that they're right.", "quantities": [{"quantity": "the reaction energy, in eV", "methods_and_checks": ["Plane-wave PAW DFT on slabs in the DFT code, with no zero-point terms. A learned potential proposed the structures, r²SCAN+rVV10 converged them, and any other method is a single point on those. This sort of step hasn't been checked against measurements. Where 17 of our saddles' energies from the gas were set against experiments, mostly for small molecules on silicon and metals, r²SCAN+rVV10 was off by 0.38 eV on average (70% of their mean size), and too low in 16. On the same structures the error was 0.30 eV (55%) in rev-vdW-DF2, 0.28 eV (51%) in RPBE. RPBE has no dispersion term, so can put a state that dispersion binds, as it does a large adsorbed molecule, far too high. The methods' agreement is therefore also counted without it. A value “on a cluster” is a hybrid's on the slab, corrected to the named method on a cluster that is cut from it, and so isn't independent of that hybrid's."], "members": [{"member": "Ge, at a surface Ge atom", "note": "Its own record lists a doubt. Its barrier is out of a deeper well, in which a bond has already changed.", "r²SCAN+rVV10": -3.38, "HSE06-D3(BJ)": -3.4, "rev-vdW-DF2": -3.09, "RPBE": -2.7, "ωB97M-V on a cluster": -3.15}, {"member": "Si, at a surface Si atom", "note": "Its own record lists a doubt.", "r²SCAN+rVV10": -2.9, "CCSD(T) on a cluster": -2.69, "HSE06-D3(BJ)": -2.93, "rev-vdW-DF2": -2.63, "RPBE": -2.23, "ωB97M-V": -2.62}], "agreement": {"margin": 0.03, "all methods but RPBE and ωB97M-V on a cluster and CCSD(T) on a cluster": {"on_each_member's_sign": {"agree": 2, "disagree": 0}, "on_each_pair's_order": {"agree": 1, "disagree": 0}}, "all methods": {"on_each_member's_sign": {"agree": 2, "disagree": 0}, "on_each_pair's_order": {"agree": 1, "disagree": 0}}, "HSE06-D3(BJ) against r²SCAN+rVV10": {"on_each_member's_sign": {"agree": 2, "disagree": 0}, "on_each_pair's_order": {"agree": 1, "disagree": 0}, "mean_difference": -0.025, "mean_absolute_difference_as_percent_of_the_mean_size": 0.8, "mean_absolute_difference_in_changes_between_members_as_percent_of_their_mean_size": 2.1}, "rev-vdW-DF2 against r²SCAN+rVV10": {"on_each_member's_sign": {"agree": 2, "disagree": 0}, "on_each_pair's_order": {"agree": 1, "disagree": 0}, "mean_difference": 0.28, "mean_absolute_difference_as_percent_of_the_mean_size": 8.9, "mean_absolute_difference_in_changes_between_members_as_percent_of_their_mean_size": 4.2}, "RPBE against r²SCAN+rVV10": {"on_each_member's_sign": {"agree": 2, "disagree": 0}, "on_each_pair's_order": {"agree": 1, "disagree": 0}, "mean_difference": 0.675, "mean_absolute_difference_as_percent_of_the_mean_size": 21.5, "mean_absolute_difference_in_changes_between_members_as_percent_of_their_mean_size": 2.1}}}]}